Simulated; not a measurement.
{"formula": "PrRu2Ge2", "space_group": "I4/mmm", "property": "orbital make-up of the electronic states", "method": {"name": "r²SCAN, with Löwdin's projections of the states", "program": "our DFT code", "known_error": "In our tests on 61 crystals, our DFT code and VASP agreed within 0.05 eV on a centre and 1 point on a share nine times in ten, but another choice of orbitals often changes a share by 10 to 60% of itself, and typically moves a centre by 0.1 eV, or by 0.3 for an early metal's d and 0.7 for a metal's p."}, "notes": ["Our DFT code projects the states on free atoms' orbitals, made orthogonal by Löwdin's method, and our own script averages over energy, so counts and shares are approximate.", "A shell's centre is the mean energy of the middle 80% of its filled states, over all its element's atoms, and its marks are the means around their 10% and 90% points. Its count includes its share of the bonds, so a formally empty shell has one too.", "Energies are from the Fermi level, and states are counted down to −12 eV, or −17 for Pr 5d, Ge 4s and Ge 4p. A shell may have gaps between its marks, so its centre is a mean and needn't be a level. Weight in a distant band can pull a mark far out, and the centre too.", "Densities of states are of both spins, and are converged to about 5%, except beside narrow peaks and in dips. Those at the Fermi level are averaged over about 0.1 eV, so beside a steep edge they take in its tail.", "The rest of the states lies in shells that aren't named, such as most elements' outer s, or in no orbital, as between the atoms. Most metals' empty p shells aren't projected on, so their neighbours' counts and shares take in part of that weight.", "The d shell of Pr is wide enough to take in part of the neighbours' states, so its weight in the filled states and at the Fermi level can be too high.", "The remaining notes are on the crystal's structure and ground state.", "Pr is calculated as trivalent, with its 4f electrons held in the core, so their moment and levels are left out. Its PAW file is pslibrary's, regenerated with an added f projector that was set by agreement with VASP."], "structure": {"cell": {"a": 4.285, "c": 10.066}, "sites": [["Pr", "2a", 0, 0, 0], ["Ru", "4d", 0, 0.5, 0.25], ["Ge", "4e", 0, 0, 0.3648]], "relaxed_in": "r²SCAN", "starting_structure": "a calculated one from the Materials Project"}, "values": {"filled_shells": {"Pr 5d": {"electrons_per_atom": 2.0, "centre_eV": -2.54, "lower_mark_eV": -7.3, "upper_mark_eV": -0.4}, "Ru 4d": {"electrons_per_atom": 7.5, "centre_eV": -2.19, "lower_mark_eV": -4.6, "upper_mark_eV": -0.7}, "Ge 4s": {"electrons_per_atom": 1.3, "centre_eV": -9.18, "lower_mark_eV": -10.2, "upper_mark_eV": -5.6}, "Ge 4p": {"electrons_per_atom": 2.7, "centre_eV": -3.35, "lower_mark_eV": -5.4, "upper_mark_eV": -1.2}}, "states_at_the_fermi_level_per_eV_per_atom": 0.41, "mean_states_per_eV_per_atom_in_ranges_from_the_fermi_level": {"−1.5 to 0 eV": 0.94, "−0.3 to 0 eV": 0.52, "0 to 0.3 eV": 0.41, "0 to 1.5 eV": 0.42}, "shares_at_the_fermi_level_percent": {"Ru 4d": 49, "Pr 5d": 24, "Ge 4p": 17, "Ge 4s": 3, "the rest": 7}, "states_at_the_fermi_level_per_eV_per_atom_of_its_element": {"Pr 5d": 0.5, "Ru 4d": 0.5, "Ge 4s": 0.027, "Ge 4p": 0.17}}, "ground_state": {"method": "r²SCAN", "program": "our DFT code", "energy_above_hull_meV_per_atom": 0, "magnetic_order_without_4f_moments": "none"}, "notes_on_the_results": {"notes": ["Within 1.5 eV of the Fermi level the density of states, per eV and atom and averaged over about 0.1 eV, is highest (1.33) at −1.40 eV. It stays above half of that from −2.18 to −0.53 eV, which reaches beyond those 1.5 eV. Within 1.5 eV of the Fermi level it is lowest (0.31) at +0.80 eV."]}, "run_times": {"this_property": ["Our DFT code, r²SCAN single point with density of states (5 atoms, 9×9×9 k-mesh, 17×17×17 k-mesh for the density of states): 38 s on 4 vCPUs (AMD EPYC)."]}}